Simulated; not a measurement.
{"formula": "CsNa2WBr8", "space_group": "P-1", "property": "effective masses", "method": {"name": "r²SCAN+U+rVV10 without spin–orbit coupling or phonons, as the bare bands' conductivity masses, averaged over each edge's carriers at 300 K", "program": "The DFT code and BoltzTraP2 26.3.1"}, "notes": ["A carrier's mass is the harmonic mean over directions.", "The distance to the next band is the least at one k-point, among the states within 0.1 eV of the edge.", "A density-of-states mass is that of one band with both spins which would hold as many carriers.", "Spin–orbit coupling on its heavy atoms can change the masses markedly.", "The moments are held in their order, which a real crystal may have lost at 300 K. Another order, even of nearly the same energy, can halve or double a heavy mass.", "These masses can depend strongly on the U, and with the same U two codes differed by a quarter in one of our tests. Real carriers in such a crystal may hop as small polarons, which are left out.", "Coordinates of k are in the reciprocal axes of the conventional cell.", "The remaining notes are on the crystal's structure and ground state.", "The magnetic orders were compared without spin–orbit coupling, which is strong on W, and can change which is lowest.", "r²SCAN+U+rVV10 can choose the wrong magnetic order, or give one to a crystal that really has none."], "caution": "Some of these results are doubtful; see the notes after them.", "structure": {"cell": {"a": 6.095, "b": 7.909, "c": 9.854, "alpha": 63.36, "beta": 82.42, "gamma": 94.82}, "sites": [["Cs", "1a", 0, 0, 0], ["Na", "2i", 0.3754, 0.4279, 0.2054], ["W", "1g", 0, 0.5, 0.5], ["Br", "2i", 0.1273, 0.5162, 0.7321], ["Br", "2i", 0.1716, 0.2016, 0.5473], ["Br", "2i", 0.3463, 0.7077, 0.3329], ["Br", "2i", 0.5157, 0.2141, 0.0661]], "relaxed_in": "r²SCAN+U+rVV10 (U = 3 eV on W)", "starting_structure": "a calculated one from the Alexandria database"}, "values": {"electron_mass_mₑ": 2.7, "electron_masses_by_direction_mₑ": {"at 4° from the normal to the bc plane": 1.2, "at 18° from the normal to the ab plane": 4.0, "at 17° from b": 35}, "electron_density_of_states_mass_mₑ": 4.3, "effective_density_of_conduction_states_at_300_K_per_cm3": 2.2e+20, "conduction_bottom_at": "zone-boundary point k = (−0.5, 0.5, 0.5)", "distance_to_the_next_conduction_band_of_its_spin_eV": 0.14, "distance_to_the_conduction_bottom_of_the_other_spin_eV": 0.85, "hole_mass_mₑ": 3.3, "hole_masses_by_direction_mₑ": {"at 9° from b": 1.3, "at 20° from [10−1]": 10, "at 21° from [101]": 31}, "hole_density_of_states_mass_mₑ": 3.9, "effective_density_of_valence_states_at_300_K_per_cm3": 1.9e+20, "valence_top_at": "Γ", "distance_to_the_next_valence_band_of_its_spin_eV": 0.1, "distance_to_the_valence_top_of_the_other_spin_eV": 0.02}, "ground_state": {"method": "r²SCAN+U+rVV10", "program": "dft", "energy_above_hull_meV_per_atom": 111, "magnetic_order": "ferromagnetic", "kind_of_order_is_decided_in_this_method": false}, "notes_on_the_results": {"notes": ["HSE06 puts the valence top near k = (−0.22, 0.5, 0.2), so the holes' masses may differ from these.", "The remaining notes are on the crystal's structure and ground state.", "The crystal's relaxation moved far from the starting structure.", "The magnetic order is undecided, since the lowest states are too close to rank with confidence.", "The gap in r²SCAN+U+rVV10 may be too narrow, but a U on Mo or W can also open a gap in a crystal that is really a metal."], "on_the_method": {"known_error": "We have no test on magnets or on bands as narrow as its holes', whose masses depend strongly on the functional and the U, and whose real carriers often hop as small polarons."}}, "run_times": {"this_property": ["r²SCAN+U+rVV10 single point with band energies, 6 runs (12 atoms, 112 k-points, spin-polarised): from 10 s (bands at 1 k-point) to 85 s (bands at 320 k-points) on 16 vCPUs, summing to 3.8 min.", "BoltzTraP2, band interpolation and Boltzmann transport (12 atoms, 12 bands, 603 irreducible k-points): 12 s on 4 vCPUs (AMD EPYC).", "Together these used 61 vCPU-minutes."]}}